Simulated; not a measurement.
{"formula": "AuBiSb", "space_group": "C2", "property": "relaxed structure and formation energy", "method": {"name": "r²SCAN+rVV10", "program": "dft"}, "notes": ["A learned potential took the relaxation's first steps, and DFT finished it. No distortion of lower symmetry was looked for, except any that an order of spins or orbitals brings, so the crystal may be unstable against one.", "The values with spin–orbit coupling rest on a further run, with no atom moved. All the others leave it out. In our tests on four compounds of Pb, formation energies lay 0.12 eV per atom below measured enthalpies on average without the coupling, and 0.03 below with it.", "The hull is built from a list of measured and predicted phases of these elements, in the same method. Most of those were relaxed by a learned potential and then loosely by DFT, which in a few left the potential's cell as it was.", "In our tests the cohesive energies of 22 transition metals missed by 0.4 eV per atom on average, and a compound carries its elements' errors in proportion.", "Without spin–orbit coupling, which lowers free atoms of Tl, Pb, Bi and Po, the cohesive energy is too high.", "The states at the Fermi level are averaged over about 0.1 eV.", "The formation energy is relative to fcc Au, rhombohedral Bi and rhombohedral Sb."], "structure": {"cell": {"a": 7.237, "b": 7.19, "c": 7.311, "beta": 116.84}, "sites": [["Au", "4c", 0.2431, 0, 0.2316], ["Bi", "4c", 0.2352, 0.8562, 0.5921], ["Sb", "4c", 0.2215, 0.6468, 0.094]], "relaxed_in": "r²SCAN+rVV10", "before_relaxation": {"source": "a calculated one, made by putting other elements into a structure from the Materials Project or the Crystallography Open Database and relaxing it with the learned potential PET-OMat", "space_group": "C2", "cell": {"a": 7.599, "b": 7.327, "c": 7.311, "beta": 118.46}, "sites": [["Au", "4c", 0.248, 0, 0.2337], ["Bi", "4c", 0.2307, 0.8555, 0.5913], ["Sb", "4c", 0.2163, 0.6491, 0.0911]]}}, "values": {"formation_energy_eV_per_atom": 0.02, "energy_above_hull_meV_per_atom": 53, "cohesive_energy_eV_per_atom": 3.03, "band_gap_eV": 0.0, "states_at_fermi_level_per_eV_per_atom": 0.32, "unenhanced_sommerfeld_coefficient_mJ_per_K2_per_mol_of_atoms": 0.75, "density_g_per_cm3": 10.33, "volume_Å3_per_atom": 28.29, "magnetic_order": "none", "formation_energy_with_spin_orbit_eV_per_atom": 0.052, "band_gap_with_spin_orbit_eV": 0.0, "states_at_fermi_level_with_spin_orbit_per_eV_per_atom": 0.35, "dimensions_of_bonding": 3, "is_polar": true, "nearest_neighbours_Å": {"Au–Sb": 2.71, "Au–Bi": 2.84}, "neighbours": {"Au": "2 Sb at 2.71 and 2.72 Å and 3 Bi (1 at 2.84, 1 at 2.86 and 1 at 3.55 Å)", "Bi": "3 Au (1 at 2.84, 1 at 2.86 and 1 at 3.55 Å), 1 Sb at 3.01 Å and 1 Bi at 3.04 Å", "Sb": "2 Au at 2.71 and 2.72 Å, 1 Sb at 2.86 Å and 1 Bi at 3.01 Å"}, "shortest_distances_of_other_pairs_Å": {"Au–Au": 3.62}, "lowest_mixture_of_other_formulas": [{"formula": "AuBi2", "space_group": "Pa-3", "share_of_atoms": 0.5, "formation_energy_eV_per_atom": -0.003, "structure_is_by_analogy": true}, {"formula": "AuSb2", "space_group": "Pa-3", "share_of_atoms": 0.5, "formation_energy_eV_per_atom": -0.055, "structure_is_from": "the Materials Project"}], "energy_above_that_mixture_meV_per_atom": 49}, "notes_on_the_results": {"notes": ["The crystal lies 53 meV per atom above another structure of this formula, one from Alexandria in space group P2_13. That structure has a formation energy of −0.033 eV per atom and 26.5 Å³ per atom, and is listed with 12 atoms in its primitive cell. On its own mesh of k-points, that structure's gap is zero in r²SCAN+rVV10.", "No lower state came from starting with parallel spins."], "on_the_method": {"known_error": "On compounds with a large volume per atom in our tests, it missed measured formation enthalpies by 0.06 eV per atom and volumes by 1.7% on average. Its competing phases and elements may have used any of our builds. Put on one zero, their energies agreed within 0.13 meV per atom in nine of ten, but about one magnetic run in fifty ended in another state."}}, "run_times": {"relaxation_and_ground_state": ["r²SCAN+rVV10 single point, 5 runs (6 atoms): from 9 s (180 k-points, light settings) to 39 s (180 k-points, spin-polarised, light settings) on 4 vCPUs (Intel Xeon), summing to 2.2 min.", "r²SCAN+rVV10 relaxation, 2 runs (6 atoms): 61 s (512 k-points, 6 steps) and 69 s (243 k-points, 7 steps) on 4 vCPUs.", "r²SCAN+rVV10 single point with band energies (6 atoms, 300 k-points, bands at 398 k-points): 2.4 min on 4 vCPUs (AMD EPYC 7R43).", "r²SCAN+rVV10 single point with density of states (6 atoms, 128 k-points, 1,024-point k-mesh for the density of states): 19 s on 4 vCPUs (Intel Xeon 6975P-C).", "r²SCAN+rVV10+SOC single point with density of states (6 atoms, 128 k-points, 1,024-point k-mesh for the density of states): 5 s on one H100 GPU.", "Together these used 29 vCPU-minutes and 5 s of an H100."]}}